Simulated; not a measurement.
{"formula": "MnZn2Al", "space_group": "P4/mmm", "property": "magnetic moments under pressure", "method": {"name": "r²SCAN, from cells of slightly less and more volume with the shape and atoms relaxed, at 0 K", "program": "dft", "known_error": "In our tests of r²SCAN on three strongly magnetic metals, the net moment's fall with pressure was within 12% of the measured one in two of them, but three times too small in YFe₂, and in 29 crystals whose d ln m/d ln V was 1 or more, another meta-GGA found no magnetic order in half, and typically differed by a factor of two in the rest."}, "notes": ["The remaining notes are on the crystal's structure and ground state.", "r²SCAN can give a metal moments that are too large, or that the real one lacks, and can choose the wrong order."], "structure": {"cell": {"a": 3.775, "c": 3.885}, "sites": [["Mn", "1a", 0, 0, 0], ["Zn", "2e", 0, 0.5, 0.5], ["Al", "1c", 0.5, 0.5, 0]], "relaxed_in": "r²SCAN", "starting_structure": "a calculated one from the Alexandria database"}, "values": {"log_moment_slope_with_log_volume": 0.87, "hydrostatic_bulk_modulus_GPa": 104}, "ground_state": {"method": "r²SCAN", "program": "dft", "energy_above_hull_meV_per_atom": 0, "magnetic_order": "ferromagnetic"}, "notes_on_the_results": {"notes": ["With 2% less and more volume (steps of 0.02 in ln V), and the shape and atoms relaxed, in the same magnetic order, the pressure changes by +2.18 and −1.98 GPa, which is a bulk modulus of 104 GPa. Each 1% of volume changes a by 0.34% and c by 0.32%.", "The integral of the spin density's size, which is 0.97 μB per atom, changes by −1.75% when squeezed and by +1.73% when stretched, so d ln m/d ln V is 0.87. The net moment changes by −0.039 and +0.041 μB per formula unit."]}, "run_times": {"this_property": ["r²SCAN relaxation in a fixed cell, 7 runs (4 atoms, 3,718 k-points, spin-polarised, 1 step): 7 to 22 s each on 16 vCPUs (AMD EPYC), summing to 85 s."]}}